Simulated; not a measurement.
{"formula": "Cu2Sb", "space_group": "P4/nmm", "property": "relaxed structure and ground state", "method": {"name": "AM05", "program": "VASP 6.6.1", "in_general": "The crystal is relaxed with density functional theory in VASP, a plane-wave PAW code, using AM05, a GGA functional, with spin. DFT starts from a learned potential's guess (PET-MAD or PET-OMat) where that lies near the starting structure, and from the starting structure too where the guess goes far. A few collinear magnetic orders are tried wherever a moment survives, and the relaxation keeps the starting symmetry unless such an order lowers it. All this is at 0 K, for perfectly ordered crystals, without zero-point energy, spin–orbit coupling, a Hubbard U or long-range dispersion forces. VASP gives the energies, forces and stresses, and our own optimiser moves the atoms and the cell, with the stress corrected for the finite cutoff."}, "values": {"volume_Å3_per_atom": 15.75, "density_g_per_cm3": 8.74, "formation_energy_eV_per_atom": -0.003, "band_gap_eV": 0.0, "magnetic_order": "none"}, "structure": {"origin_choice": 2, "cell": {"a": 3.949, "c": 6.062}, "sites": [["Cu", "2a", 0.75, 0.25, 0], ["Cu", "2c", 0.25, 0.25, 0.2646], ["Sb", "2c", 0.25, 0.25, 0.6974]], "relaxed_in": "AM05", "starting_structure": "a measured one from the Crystallography Open Database", "before_relaxation": {"space_group": "P4/nmm", "origin_choice": 2, "cell": {"a": 4.001, "c": 6.104}, "sites": [["Cu", "2a", 0.75, 0.25, 0], ["Cu", "2c", 0.25, 0.25, 0.27], ["Sb", "2c", 0.25, 0.25, 0.7]]}}, "measured": ["Measured at an unlisted temperature: a = 4.001 Å and c = 6.104 Å (Zeitschrift für Kristallographie 171, 23, 1985; COD 9008317). The relaxed volume is 3.2% smaller. In the measured cell, the relaxed fractional coordinates put every atom within 0.04 Å of its measured place."], "notes_on_the_results": {"notes": ["Relaxed Cu₂Sb: space group P4/nmm, 6 atoms in the primitive cell, 15.75 Å³ per atom, 8.74 g/cm³", "Neighbours: Cu1 has 8 Cu (4 at 2.54 and 4 at 2.79 Å) and 4 Sb at 2.70 Å [cuboctahedron]. Cu2 has 4 Cu at 2.54 Å and 5 Sb (1 at 2.62 and 4 at 2.80 Å). Sb has 9 Cu (1 at 2.62, 4 at 2.70 and 4 at 2.80 Å). The shortest Sb–Sb distance is 3.68 Å.", "Formation energy: −0.003 eV per atom, from fcc Cu (space group Fm-3m) and rhombohedral Sb (space group R-3m).", "Magnetism: no moments. No lower state came from starting with parallel spins.", "Band gap (AM05): none, so it is a metal. The density of states at the Fermi level, averaged over about 0.1 eV, is 0.28 per eV per atom."]}, "run_times": {"this_calculation": ["VASP, AM05 single point, 4 runs (6 atoms): from 23 s (256 k-points, light settings) to 42 s (256 k-points, spin-polarised, light settings) on 16 vCPUs, summing to 2.2 min.", "The learned potential PET-OMat, finite-difference Hessian to precondition DFT's relaxation, 2 runs (6 atoms): 8 to 12 s each on 4 vCPUs (AMD EPYC).", "VASP, AM05 relaxation, 2 runs (6 atoms): 82 s (192 k-points, 4 steps) and 95 s (490 k-points, 3 steps) on 16 vCPUs.", "VASP, AM05 single point with band energies (6 atoms, 490 k-points, bands at 144 k-points): 71 s on 16 vCPUs (AMD EPYC).", "Together these used 1.7 vCPU-hours."]}}